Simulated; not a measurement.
{"material": "A free film of monoclinic (P2₁/c) Hf0.5Zr0.5O2 with (-111) faces, 6 layers of cations thick, at its crystal's own lattice, with 2 × (H2O taken up) on each face of the cell, doped with 1 × (1 Si for Hf) in the cell", "series": ["A free film of monoclinic (P2₁/c) Hf0.5Zr0.5O2 with (-111) faces, 6 layers of cations thick, at its crystal's own lattice, with both faces ended alike, doped with 1 × (1 Si for Hf) in the cell. What changes is the ending.", "A free film of a compound in the phase monoclinic (P2₁/c) with (-111) faces, 6 layers of cations thick, at its crystal's own lattice, with 2 × (H2O taken up) on each face of the cell, doped with 1 × (1 Si for the host's cation) in the cell. What changes is the compound.", "A free film of monoclinic (P2₁/c) Hf0.5Zr0.5O2 with (-111) faces, 6 layers of cations thick, at its crystal's own lattice, with 2 × (H2O taken up) on each face of the cell, doped with 1 × (a dopant's neutral group) in the cell. What changes is the dopant.", "A free film of Hf0.5Zr0.5O2, 6 layers of cations thick, with 4 in each, at its crystal's own lattice, with 2 × (H2O taken up) on each face of the cell, doped with 1 × (1 Si for Hf) in the cell. What changes is the phase and its face."], "method": "Plane-wave PAW DFT in VASP 6.6.1, with static nuclei and a 600 eV cutoff, on a neutral periodic film of Zr12Hf11SiO52H8 with 14 Å of vacuum and a dipole correction. It was cut from the crystal's r²SCAN+rVV10 structure (indexed on a cell of 5.107, 5.209 and 5.268 Å at 90.0°, 99.2° and 90.0°), with a face of 6.726 × 7.295 Å at 63.6°. Hf and Zr fill alternate planes, which cross the film. Energies are on a 1×2 k-mesh that is shifted off Γ. Levels are on a 2×2 one with Γ, which can miss a band's edge, and so are HSE06's energies, as differences from r²SCAN+rVV10's. One-shot HSE06 is HSE06's energy and levels on r²SCAN+rVV10's orbitals, without self-consistency. There is no vibrational energy, substrate or electrode. The cell has 24 cation sites, 4 in each layer, so the dopants aren't dilute. At each depth the learned potential PET-MAD, with an electrostatic term of ours, searched their sites and surroundings, from the undoped film's r²SCAN+rVV10 structure. The dopants stay in the named layers of cations, or for an anion beside them, and anything that only balances their charge may lie about a layer further. The middle is only 2 layers under a face's, so it isn't the bulk. It is both central layers, which dopants may share, so the sign of the vacuum's step there can depend on which the search took. The faces' water and hydroxyls start as in the undoped film. Their protons may move, and their O may be replaced or taken, but they weren't otherwise searched again. A vacancy is the undoped film's site that ends empty, so one at an adsorbed water's or hydroxyl's place means that this has filled the vacancy in the lattice. A dopant may also take a Zr's place, and that Zr then takes a nearby Hf's in its layer. r²SCAN+rVV10 relaxed the lowest few, with every atom free and steps from PET-MAD, and the other functionals' values are single points on the lowest that keeps the phase, or failing that the lowest. For the solution energy the undoped film takes up 1 cation of α-cristobalite and gives off 1 cation of monoclinic HfO2. By our own mark, a doped film keeps its phase if the bonds of the half of its cations that lie furthest from the dopants are, as vectors, within 0.16 Å of the undoped film's on average.", "known_errors": ["r²SCAN+rVV10's segregation energies, against 4 estimated from annealed surfaces (Y in ZrO2 and Al2O3, Ca in MgO and Mg in Al2O3): 143% off on average (our mark is 50%), and 3 are too large in size; 4 of 4 have the right sign. This missed our marks. Their trends across dopants, and the solution energies, are unchecked.", "The crystals' ionisation energies in HSE06, one-shot or self-consistent, against 9 from photoemission on oxides and GaN: 7% off on average (our mark is 10%), and 3 are too large in size; the changes between them are 71% off (mark 50%), and 24 of 27 go the right way. This missed our marks.", "A search with twice the effort, from another seed, found a lower form, by over 0.05 eV a cell, in 3 of 35 of the dopants' depths that keep their phase. The largest gain was 1.05 eV a cell, or 70% of their mean solution energy.", "With hydrogen on the faces, the levels depend on which of several nearly tied arrangements is lowest. In 33 of our first 94 watered films with several forms, those within 0.1 eV of each other differed by over 0.5 eV in the vacuum's step, and by up to 1.9 eV, or 30% of an ionisation energy.", "In PBEsol, Quantum ESPRESSO's energies for each area differ from VASP's by 1.1% on average, in 82 of our bare films.", "On average over the 306 of our bare Hf0.5Zr0.5O2 films that had both, one-shot HSE06 differs from self-consistent HSE06 by 0.2% in the energy for each area, +0.05 eV (+0.6%) in the ionisation energy and +0.13 eV (+2.4%) in the gap.", "A dopant's own empty level may be further off. One-shot gaps are wider than self-consistent ones by 10% in TiO2, 32% in CeO2, and within 5% of them in our other compounds that had both.", "A doped film often has several nearly tied forms, and which is lowest can change the vacuum's step by 1 eV, or as much as its whole size."], "doubts": ["Some of these results are doubtful; see the notes after them."], "thickness_at_the_crystal's_density_nm": 1.89, "segregation_energy_eV_per_Si": {"about": "The film's energy with the dopants there, over that with them in its middle.", "in the top layer": {"r²SCAN+rVV10": -1.345, "r²SCAN": -1.253, "PBEsol": -1.343, "LDA": -1.571, "one-shot HSE06": -1.195, "methods_agree_on_the_sign": "yes"}, "in the second layer": {"r²SCAN+rVV10": -0.386, "r²SCAN": -0.363, "PBEsol": -0.352, "LDA": -0.463, "one-shot HSE06": -0.387, "methods_agree_on_the_sign": "yes"}}, "about_the_edges": "Against the vacuum beside each face. The film's own edges are its last filled and first empty levels, wherever in the film they lie.", "the_undoped_film's_own_edges_eV": {"r²SCAN+rVV10": {"top": {"ionisation_energy": 6.58, "electron_affinity": 2.27}, "bottom": {"ionisation_energy": 6.54, "electron_affinity": 2.23}, "gap": 4.31}, "one-shot HSE06": {"top": {"ionisation_energy": 7.31, "electron_affinity": 1.82}, "bottom": {"ionisation_energy": 7.27, "electron_affinity": 1.78}, "gap": 5.49}}, "about_the_sites": "Coordinations are Hoppe's effective ones, with their weighted bond lengths, and charges are Bader's.", "with_the_dopants": {"in the top layer": {"search": "PET-MAD relaxed 458 starts, of which 0 left the phase, and r²SCAN+rVV10 relaxed 3. Of PET-MAD's starts, 6 came from the forms that like dopants or hosts take. The others ended +0.00 and +0.03 eV from this one.", "r²SCAN+rVV10_change_in_the_bonds_far_from_them_A": 0.01, "that_change_in_each_layer_from_the_top_A": [0.52, 0.06, 0.02, 0.01, 0.01, 0.01], "solution_energy_eV_per_Si": {"r²SCAN+rVV10": 0.743, "r²SCAN": 0.897, "PBEsol": 0.642, "LDA": 0.348, "one-shot HSE06": 1.045, "methods_agree_on_the_sign": "yes"}, "change_from_the_undoped_film_in_the_top's_vacuum_over_the_bottom's_eV": {"r²SCAN+rVV10": -0.3, "r²SCAN": -0.3, "PBEsol": -0.28, "LDA": -0.28}, "the_film's_own_edges_eV": {"r²SCAN+rVV10": {"top": {"ionisation_energy": 6.28, "electron_affinity": 1.96}, "bottom": {"ionisation_energy": 6.54, "electron_affinity": 2.22}, "gap": 4.32}, "one-shot HSE06": {"top": {"ionisation_energy": 7.02, "electron_affinity": 1.51}, "bottom": {"ionisation_energy": 7.28, "electron_affinity": 1.77}, "gap": 5.51}}, "r²SCAN+rVV10_sites": [{"what": "Si", "depth_under_the_top_layer_A": 0.11, "coordination": 4.8, "bond_A": 1.723, "bader_charge_e": 3.23}]}, "in the second layer": {"search": "PET-MAD relaxed 374 starts, of which 0 left the phase, and r²SCAN+rVV10 relaxed 5. Of PET-MAD's starts, 2 came from the forms that like dopants or hosts take. The others ended +0.21, +0.23, +0.23 and +0.35 eV from this one.", "r²SCAN+rVV10_change_in_the_bonds_far_from_them_A": 0.03, "that_change_in_each_layer_from_the_top_A": [0.3, 0.64, 0.14, 0.06, 0.03, 0.02], "solution_energy_eV_per_Si": {"r²SCAN+rVV10": 1.702, "r²SCAN": 1.787, "PBEsol": 1.633, "LDA": 1.455, "one-shot HSE06": 1.854, "methods_agree_on_the_sign": "yes"}, "change_from_the_undoped_film_in_the_top's_vacuum_over_the_bottom's_eV": {"r²SCAN+rVV10": -0.67, "r²SCAN": -0.67, "PBEsol": -0.63, "LDA": -0.64}, "the_film's_own_edges_eV": {"r²SCAN+rVV10": {"top": {"ionisation_energy": 5.94, "electron_affinity": 1.77}, "bottom": {"ionisation_energy": 6.57, "electron_affinity": 2.4}, "gap": 4.17}, "one-shot HSE06": {"top": {"ionisation_energy": 6.68, "electron_affinity": 1.27}, "bottom": {"ionisation_energy": 7.31, "electron_affinity": 1.9}, "gap": 5.4}}, "r²SCAN+rVV10_sites": [{"what": "Si", "depth_under_the_top_layer_A": 2.53, "coordination": 4.0, "bond_A": 1.628, "bader_charge_e": 3.21}]}, "in the middle": {"search": "PET-MAD relaxed 203 starts, of which 0 left the phase, and r²SCAN+rVV10 relaxed 5. Of PET-MAD's starts, 5 came from the forms that like dopants or hosts take. The others ended +0.02, +0.05, +0.05 and +0.07 eV from this one.", "r²SCAN+rVV10_change_in_the_bonds_far_from_them_A": 0.05, "that_change_in_each_layer_from_the_top_A": [0.06, 0.13, 0.42, 0.16, 0.06, 0.04], "solution_energy_eV_per_Si": {"r²SCAN+rVV10": 2.087, "r²SCAN": 2.15, "PBEsol": 1.984, "LDA": 1.919, "one-shot HSE06": 2.241, "methods_agree_on_the_sign": "yes"}, "change_from_the_undoped_film_in_the_top's_vacuum_over_the_bottom's_eV": {"r²SCAN+rVV10": -0.48, "r²SCAN": -0.48, "PBEsol": -0.43, "LDA": -0.43}, "the_film's_own_edges_eV": {"r²SCAN+rVV10": {"top": {"ionisation_energy": 6.16, "electron_affinity": 2.09}, "bottom": {"ionisation_energy": 6.6, "electron_affinity": 2.54}, "gap": 4.07}, "one-shot HSE06": {"top": {"ionisation_energy": 6.9, "electron_affinity": 1.63}, "bottom": {"ionisation_energy": 7.34, "electron_affinity": 2.08}, "gap": 5.26}}, "r²SCAN+rVV10_sites": [{"what": "Si", "depth_under_the_top_layer_A": 6.06, "coordination": 4.0, "bond_A": 1.67, "bader_charge_e": 3.19}]}}, "r²SCAN+rVV10_structure_with_the_dopants_in_the_top_layer": {"cell_A": [[6.726, 0.0, 0.0], [3.239, 6.537, 0.0], [0.0, 0.0, 34.7]], "fractional_positions": {"H": "0.2122 0.5933 0.7989; 0.4957 0.2364 0.7856; 0.4011 0.0744 0.7831; 0.5750 0.5250 0.7598; 0.9992 0.5289 0.2240; 0.4879 0.1793 0.2078; 0.7421 0.0287 0.2071; 0.1843 0.1167 0.2011", "O": "0.3575 0.2241 0.7868; 0.1591 0.6352 0.7732; 0.4804 0.8390 0.7650; 0.5784 0.3975 0.7504; 0.8459 0.0233 0.7404; 0.0909 0.1657 0.7376; 0.8474 0.5059 0.7248; 0.4709 0.1542 0.7074; 0.0884 0.6811 0.7037; 0.4203 0.8031 0.6940; 0.7931 0.2419 0.6783; 0.1555 0.3513 0.6634; 0.7188 0.8659 0.6594; 0.4043 0.5130 0.6425; 0.1255 0.8955 0.6347; 0.8028 0.5423 0.6193; 0.3674 0.0636 0.6150; 0.7303 0.1758 0.6050; 0.0997 0.5982 0.5835; 0.4612 0.7187 0.5733; 0.0197 0.2418 0.5680; 0.7045 0.8871 0.5536; 0.4290 0.2635 0.5434; 0.1050 0.9139 0.5293; 0.6699 0.4335 0.5239; 0.0265 0.5522 0.5124; 0.4049 0.9635 0.4933; 0.7646 0.0868 0.4829; 0.3226 0.6105 0.4766; 0.0083 0.2554 0.4627; 0.7315 0.6317 0.4514; 0.4098 0.2815 0.4379; 0.9723 0.8036 0.4330; 0.3287 0.9219 0.4221; 0.7082 0.3329 0.4018; 0.0680 0.4558 0.3917; 0.6246 0.9791 0.3858; 0.3126 0.6231 0.3712; 0.0352 0.9999 0.3616; 0.7116 0.6511 0.3469; 0.2729 0.1739 0.3418; 0.6400 0.2791 0.3302; 0.0087 0.7032 0.3114; 0.3702 0.8301 0.3023; 0.9260 0.3542 0.2941; 0.6087 0.9912 0.2765; 0.3361 0.3735 0.2725; 0.0236 0.0100 0.2578; 0.5672 0.5498 0.2533; 0.9457 0.6595 0.2371; 0.2495 0.1834 0.2170; 0.6412 0.1727 0.2095", "Hf": "0.2037 0.8527 0.7375; 0.5148 0.2064 0.6503; 0.4801 0.7540 0.6365; 0.8224 0.5781 0.5581; 0.7810 0.1279 0.5468; 0.1245 0.9464 0.4678; 0.0849 0.4958 0.4549; 0.4298 0.3144 0.3760; 0.3863 0.8673 0.3646; 0.7225 0.6870 0.2857; 0.6914 0.2389 0.2718", "Zr": "0.1996 0.3902 0.7297; 0.6925 0.8381 0.7215; 0.0446 0.6542 0.6416; 0.0049 0.2055 0.6294; 0.3478 0.0251 0.5508; 0.3061 0.5750 0.5384; 0.6513 0.3934 0.4597; 0.6089 0.9440 0.4478; 0.9536 0.7624 0.3695; 0.9130 0.3112 0.3562; 0.2484 0.1354 0.2767; 0.2153 0.6858 0.2686", "Si": "0.8185 0.2694 0.7253"}}, "notes_on_the_results": {"doubts": ["With the host's own atoms put back, the film with the dopants in the top layer relaxes in PET-MAD to 1.13 eV over the undoped film, so its values probably include a lasting rearrangement of the host or its protons."]}, "run_times": ["a crystal's r²SCAN+rVV10 relaxation in VASP, with steps from PET-MAD, 2 runs (12 atoms): 255 to 473 s each on 16 vCPUs (AMD EPYC).", "a search of the faces with the learned potential PET-MAD, 4 runs (72 to 84 atoms): 281 to 829 s each on 16 vCPUs (AMD EPYC, Intel Xeon).", "a film's r²SCAN+rVV10 relaxation in VASP, with steps from PET-MAD, 17 runs (72 to 84 atoms): 852 to 1,990 s each on 16 vCPUs (AMD EPYC, Intel Xeon).", "a search of the dopants' sites with the learned potential PET-MAD, 10 runs (84 atoms): 150 to 413 s each on 32 vCPUs (AMD EPYC, Intel Xeon).", "a search of the dopants' sites with the learned potential PET-MAD, 3 runs (84 atoms): 106 to 193 s each on 8 vCPUs (AMD EPYC).", "a film's single points in VASP, in r²SCAN+rVV10, r²SCAN, PBEsol and the LDA, with Bader's charges by critic2, 4 runs (84 atoms): 1,685 to 1,979 s each on 16 vCPUs (AMD EPYC, Intel Xeon).", "a film's one-shot HSE06 single point in VASP, after one in r²SCAN+rVV10, 4 runs (84 atoms): 1,323 to 1,927 s each on 32 vCPUs (AMD EPYC, Intel Xeon).", "a crystal's single points in VASP, in r²SCAN+rVV10, r²SCAN, PBEsol and the LDA, with Bader's charges by critic2, 2 runs (12 atoms): 203 to 233 s each on 8 vCPUs (AMD EPYC).", "a crystal's one-shot HSE06 single point in VASP, after one in r²SCAN+rVV10, 3 runs (12 atoms): 104 to 269 s each on 8 vCPUs (AMD EPYC).", "a crystal's r²SCAN+rVV10 relaxation in VASP, with steps from PET-MAD (12 atoms): 447 s on 8 vCPUs (AMD EPYC).", "a crystal's single points in VASP, in r²SCAN+rVV10, r²SCAN, PBEsol and the LDA, with Bader's charges by critic2 (12 atoms): 176 s on 16 vCPUs (AMD EPYC)."]}